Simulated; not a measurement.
{"formula": "Ba2CaIrO6", "space_group": "Fm-3m", "property": "lattice thermal conductivity", "of": {"temperature_K": 600}, "method": {"name": "the phonons' Boltzmann equation with three-phonon, four-phonon and isotope scattering but none by spins, and wave-like tunnelling between branches, on forces from r²SCAN", "program": "The DFT code, phono3py 4.13 and FourPhonon 1.3, with our own scripts for the force constants", "known_error": "In our test of r²SCAN near 300 K on 7 crystals with such strongly damped phonons, it was typically a factor of 1.4 from the measured value, and mostly too low. None of those was a metal or a magnet, or held hydrogen."}, "notes": ["The conductivity is a mean over directions, for the perfect lattice as it is at 0 K, whether or not that survives to this temperature.", "The force constants were fitted to the forces in 26 randomly displaced supercells, with Born charges found by perturbation theory with PBEsol+U, on the crystal as relaxed in that, with a U of 2.5 eV on Ir.", "The strongest bonds set the cubic forces' share, which says little of a loosely held atom.", "The carriers' medians are weighted by the heat that each mode carries, and that of the free path needn't be the product of the other two. These medians follow whichever modes still carry the heat, so more scattering can raise them.", "Branches are counted from the lowest at each wavevector.", "The phonons' mesh has 729 wavevectors, and a listed mode's share of the heat is that of all its equivalent wavevectors together. The modes nearest Γ also stand for the longer waves that the mesh misses, so their shares, and those of the lowest frequencies, depend on the mesh. The four-phonon rates are sampled at random, so the lifetime and share of a mode that is scattered mostly that way can be far off.", "Tunnelling between branches is in the conductivity, and is left out of the shares of the heat and of the medians.", "The grains' walls are taken to scatter every phonon.", "The heat capacity and the diffusivity too are the vibrations' alone.", "Wavevectors q are in the reciprocal axes of the conventional cell.", "The values leave out spin–orbit coupling.", "The remaining notes are on the crystal's structure and ground state.", "The magnetic orders were compared without spin–orbit coupling, which is strong on Ir, and can change which is lowest.", "r²SCAN can choose the wrong magnetic order, or give one to a crystal that really has none."], "caution": "Some of these results are doubtful; see the notes after them.", "structure": {"cell": {"a": 8.37}, "sites": [["Ba", "8c", 0.25, 0.25, 0.25], ["Ca", "4a", 0, 0, 0], ["Ir", "4b", 0.5, 0.5, 0.5], ["O", "24e", 0.2698, 0, 0]], "relaxed_in": "r²SCAN", "starting_structure": "a measured one from the Crystallography Open Database"}, "values": {"conductivity_W_per_m_K": 1.3, "isotopically_pure_conductivity_W_per_m_K": 1.3, "conductivity_in_100_nm_grains_W_per_m_K": 1.3, "frequency_below_which_heat_is_carried_in_100_nm_grains_cm-1": {"50%": 74, "90%": 280}, "percent_of_heat_by_the_lowest_three_branches_in_100_nm_grains": 43, "lattice_thermal_diffusivity_mm2_per_s": 0.51, "isochoric_heat_capacity_MJ_per_m3_K": 2.66, "heat_carriers": {"median_free_path_nm": 2.4, "median_speed_km_per_s": 2.5, "median_lifetime_ps": 1.5, "percent_of_heat_capacity_that_carries_half_the_heat": 2.8}, "frequency_below_which_heat_is_carried_cm-1": {"50%": 74, "90%": 274}, "percent_of_heat_by_frequency_cm-1": {"0 to 50": 27, "50 to 100": 39, "100 to 150": 21, "150 to 200": 1, "200 to 250": 0, "250 to 300": 5, "300 to 350": 1, "350 to 400": 3, "over 400": 4}, "percent_of_heat_by_branch": {"1": 18, "2": 22, "3": 5, "4": 14, "5": 2, "6": 4, "7 to 30": 35}, "modes_that_carry_the_most_heat": [{"branch": 4, "at": "q = (1/3, 1/9, 1/9)", "equivalent_wavevectors": 24, "frequency_cm-1": 74, "speed_km_per_s": 3.8, "lifetime_ps": 4.0, "percent_of_heat": 7.0}, {"branch": 1, "at": "q = (1/9, 1/9, 1/9)", "equivalent_wavevectors": 8, "frequency_cm-1": 26, "speed_km_per_s": 3.2, "lifetime_ps": 7.0, "percent_of_heat": 4.0}, {"branch": 2, "at": "q = (1/9, 1/9, 1/9)", "equivalent_wavevectors": 8, "frequency_cm-1": 26, "speed_km_per_s": 3.2, "lifetime_ps": 7.0, "percent_of_heat": 4.0}, {"branch": 2, "at": "q = (2/9, 2/9, 0)", "equivalent_wavevectors": 12, "frequency_cm-1": 43, "speed_km_per_s": 2.8, "lifetime_ps": 6.8, "percent_of_heat": 3.7}, {"branch": 2, "at": "q = (1/3, 1/9, 1/9)", "equivalent_wavevectors": 24, "frequency_cm-1": 43, "speed_km_per_s": 2.7, "lifetime_ps": 3.5, "percent_of_heat": 3.2}, {"branch": 3, "at": "q = (1/9, 1/9, 1/9)", "equivalent_wavevectors": 8, "frequency_cm-1": 40, "speed_km_per_s": 5.0, "lifetime_ps": 1.9, "percent_of_heat": 2.7}, {"branch": 1, "at": "q = (1/3, 1/9, 1/9)", "equivalent_wavevectors": 24, "frequency_cm-1": 41, "speed_km_per_s": 2.6, "lifetime_ps": 2.8, "percent_of_heat": 2.3}, {"branch": 4, "at": "q = (2/9, 0, 0)", "equivalent_wavevectors": 6, "frequency_cm-1": 50, "speed_km_per_s": 5.1, "lifetime_ps": 1.9, "percent_of_heat": 1.9}], "heat_capacity_weighted_anharmonic_linewidth_percent_of_frequency": 7.1, "that_linewidth_without_four_phonon_scattering_percent": 2.6, "cubic_forces_at_classical_thermal_displacements_percent_of_harmonic": 24, "four_phonon_percent_of_heat_carrying_phonons_scattering": 46, "tunnelling_percent_of_conductivity": 25}, "ground_state": {"method": "r²SCAN", "program": "dft", "energy_above_hull_meV_per_atom": 0, "magnetic_order": "antiferromagnetic"}, "notes_on_the_results": {"notes": ["The forces are those of the antiferromagnetic state that was calculated, at 0 K. Its spins then have less symmetry than the crystal, so the fit averages the force constants over their domains, and misses the harmonic forces by 1.5%. Heat that the spins carry is left out, and so is their scattering of phonons. That scattering would lower the lattice's part, above all where the spins are disordered. In our test at 300 K, MnF₂, MnO and MnTe, and NiO and Fe₂O₃ with a U, came out at 0.7 to 1.4 times their measured conductivities, but Cr₂O₃ at 3.4 times.", "The conductivity would be 162% higher without four-phonon scattering, and 3% lower in the relaxation-time approximation. The rise without four-phonon scattering is more than those collisions' share suggests, partly since it rests on modes with little other scattering, which are sampled coarsely.", "Our own correction for the longest sound waves, which phono3py's mesh samples poorly, gives 7% of the conductivity.", "Tunnelling isn't calculated again for the mean values without four-phonon scattering, with one isotope of each element and in grains, but is held at 0.33 W/(m K).", "By the fitted force constants, the lowest optical mode at Γ is 33 cm⁻¹, with 100% of its kinetic energy on O; and the lowest mode of the waves that double the cell, at X, is 72 cm⁻¹, moving the atoms mostly along the wavevector, with 100% of its kinetic energy on Ba. Under 40 cm⁻¹ the fit can be off by tens of cm⁻¹, and can hide a weak instability. But a separate calculation by frozen waves gave 15 cm⁻¹ for the lowest optical mode at Γ. So at least one of the two calculations is off there, and the conductivity may be too.", "At 600 K its phonons are strongly damped. Heat then also shifts their frequencies, which is left out, and can change the value by a third or more.", "In its harmonic spectrum, by frozen waves, a mode at Γ or on the zone's boundary is too soft, beside the calculation's noise, to be sure of its frequency or that it's real.", "The remaining notes are on the crystal's structure and ground state.", "Without a U, the gap in r²SCAN of a compound with moments on an open d shell can be several times too narrow."]}, "run_times": {"this_property": ["Drawing of randomly displaced supercells: 1 s on 4 vCPUs (AMD EPYC).", "r²SCAN single point, 30 runs (spin-polarised): from 18 s (80 atoms, 4 k-points) to 2.5 min (100 atoms, 12 k-points) on 16 vCPUs, summing to 21 min.", "PBEsol+U single point, 13 runs (20 atoms, spin-polarised): from 10 s (36 k-points) to 43 s (150 k-points) on 4 vCPUs (AMD EPYC), summing to 3.9 min.", "PBEsol+U single point (20 atoms, 256 k-points, spin-polarised): 12 s on 16 vCPUs (AMD EPYC).", "PBEsol+U search for the lowest filling of the orbitals, 2 runs (20 atoms, 8 k-points, spin-polarised, light settings): 5 to 7 s each on 4 vCPUs (AMD EPYC).", "PBEsol+U relaxation (20 atoms, 64 k-points, spin-polarised, 5 steps): 12 s on 16 vCPUs (AMD EPYC).", "PBEsol+U single point with band energies, 2 runs (20 atoms, 150 k-points, spin-polarised): 20 s (bands at 68 k-points) and 20 s (bands at 12 k-points) on 16 vCPUs (AMD EPYC).", "PBEsol+U DFPT permittivity and Born charges with their ground state (20 atoms, 150 k-points, 600-point k-mesh for the field's response in a reduced basis, spin-polarised): 5.5 min on 16 vCPUs (AMD EPYC).", "phono3py and FourPhonon, phonon Boltzmann transport with three-phonon scattering and randomly sampled four-phonon processes, after a fit of force constants to given forces (10 atoms, 729 three-phonon q-points): 64 s on 16 vCPUs (AMD EPYC).", "Together these used 8.0 vCPU-hours."]}}